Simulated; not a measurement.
{"series": "Ions by the loss of CO from Cu(CO)ₙ, in the gas", "what_changes": "the number of CO ligands, n", "about": "These values are gathered from the members' own records, and the series may have further members that aren't given here. A pair of members is compared in the methods that have both. The methods disagree on it if two put it in opposite orders, each by more than any stated margin, and it's otherwise too close to tell if one is within that margin. Signs are counted likewise. A percentage is null where the mean size is within the margin. Agreement between methods doesn't show that they're right.", "quantities": [{"quantity": "the threshold at 0 K of dissociative ionisation, in eV", "methods_and_checks": ["A threshold is the least energy that an electron has to bring for the parts at rest, with no barrier or resonance calculated, and a negative one means that the step gives out energy. Single points in PySCF, in a triple-zeta basis with diffuse functions (quadruple zeta for CCSD(T)), on ωB97X-D3(BJ) structures, with a shared spin–orbit shift and, unless the value is vertical, zero-point energy. A member may never have been made. Each ion has the lowest form that any start reached. Other isomers weren't searched for, and may lie lower. The check that follows covers only the members that are marked as within it. On 16 measured thresholds of dissociative ionisation (of halomethanes, three hydrides and three carbonyls), ωB97M-V is off by a mean of 0.25 eV (2.1%), which passes the limit of 3% that was set beforehand, as do its trends."], "members": [{"member": "e⁻ + Cu(CO) → Cu⁺ + CO + 2 e⁻", "ωB97M-V": 8.03, "PBE0-D3(BJ)": 8.53, "r²SCAN-D4": 9.22, "B2GP-PLYP-D3(BJ)": 8.28, "CCSD(T)": 8.17}, {"member": "e⁻ + Cu(CO)2 → Cu(CO)⁺ + CO + 2 e⁻", "ωB97M-V": 7.43, "PBE0-D3(BJ)": 8.03, "r²SCAN-D4": 8.67, "B2GP-PLYP-D3(BJ)": 7.8, "CCSD(T)": 7.65}, {"member": "e⁻ + Cu(CO)3 → Cu(CO)2⁺ + CO + 2 e⁻", "ωB97M-V": 6.64, "PBE0-D3(BJ)": 7.23, "r²SCAN-D4": 7.86, "B2GP-PLYP-D3(BJ)": 7.05, "CCSD(T)": 6.7}], "agreement": {"margin": 0.05, "all methods": {"on_each_member's_sign": {"agree": 3, "disagree": 0}, "on_each_pair's_order": {"agree": 3, "disagree": 0}}, "PBE0-D3(BJ) against ωB97M-V": {"on_each_member's_sign": {"agree": 3, "disagree": 0}, "on_each_pair's_order": {"agree": 3, "disagree": 0}, "mean_difference": 0.563, "mean_absolute_difference_as_percent_of_the_mean_size": 7.6, "mean_absolute_difference_in_changes_between_members_as_percent_of_their_mean_size": 7.2}, "r²SCAN-D4 against ωB97M-V": {"on_each_member's_sign": {"agree": 3, "disagree": 0}, "on_each_pair's_order": {"agree": 3, "disagree": 0}, "mean_difference": 1.22, "mean_absolute_difference_as_percent_of_the_mean_size": 16.5, "mean_absolute_difference_in_changes_between_members_as_percent_of_their_mean_size": 3.6}, "B2GP-PLYP-D3(BJ) against ωB97M-V": {"on_each_member's_sign": {"agree": 3, "disagree": 0}, "on_each_pair's_order": {"agree": 3, "disagree": 0}, "mean_difference": 0.343, "mean_absolute_difference_as_percent_of_the_mean_size": 4.7, "mean_absolute_difference_in_changes_between_members_as_percent_of_their_mean_size": 11.5}, "CCSD(T) against ωB97M-V": {"on_each_member's_sign": {"agree": 3, "disagree": 0}, "on_each_pair's_order": {"agree": 3, "disagree": 0}, "mean_difference": 0.14, "mean_absolute_difference_as_percent_of_the_mean_size": 1.9, "mean_absolute_difference_in_changes_between_members_as_percent_of_their_mean_size": 11.5}}}, {"quantity": "the threshold at 0 K of dissociative attachment, with the electron on what remains, in eV", "methods_and_checks": ["A threshold is the least energy that an electron has to bring for the parts at rest, with no barrier or resonance calculated, and a negative one means that the step gives out energy. Single points in PySCF, in a triple-zeta basis with diffuse functions (quadruple zeta for CCSD(T)), on ωB97X-D3(BJ) structures, with a shared spin–orbit shift and, unless the value is vertical, zero-point energy. A member may never have been made. Each ion has the lowest form that any start reached. Other isomers weren't searched for, and may lie lower. Thresholds of attachment aren't checked against measurements."], "members": [{"member": "e⁻ + Cu(CO) → Cu⁻ + CO", "ωB97M-V": -0.76, "PBE0-D3(BJ)": -0.55, "r²SCAN-D4": -0.3, "B2GP-PLYP-D3(BJ)": -0.61, "CCSD(T)": -0.81}, {"member": "e⁻ + Cu(CO)2 → Cu(CO)⁻ (as loosely held pieces) + CO", "note": "Cu(CO)⁻ has 1 stretched or broken Cu–C bond (3.70 Å). Without the long bond, its pieces are Cu (Hirshfeld charge -0.89) and CO (Hirshfeld charge -0.11). So this value isn't comparable with an intact ion's. The methods disagree on the spin of Cu(CO)⁻: the triplet is lower in r²SCAN-D4, by up to 0.06 eV. The relaxed Cu(CO)⁻ is taken as the singlet in every method.", "ωB97M-V": 0.18, "PBE0-D3(BJ)": 0.64, "r²SCAN-D4": 1.16, "B2GP-PLYP-D3(BJ)": 0.56, "CCSD(T)": 0.32}, {"member": "e⁻ + Cu(CO)3 → Cu(CO)2⁻ + CO", "ωB97M-V": 0.17, "PBE0-D3(BJ)": 0.03, "r²SCAN-D4": 0.06, "B2GP-PLYP-D3(BJ)": 0.14, "CCSD(T)": 0.04}], "agreement": {"margin": 0.05, "all methods": {"on_each_member's_sign": {"agree": 2, "disagree": 0, "too_close_to_tell": 1}, "on_each_pair's_order": {"agree": 2, "disagree": 0, "too_close_to_tell": 1}}, "PBE0-D3(BJ) against ωB97M-V": {"on_each_member's_sign": {"agree": 2, "disagree": 0, "too_close_to_tell": 1}, "on_each_pair's_order": {"agree": 2, "disagree": 0, "too_close_to_tell": 1}, "mean_difference": 0.177, "mean_absolute_difference_as_percent_of_the_mean_size": 73.0, "mean_absolute_difference_in_changes_between_members_as_percent_of_their_mean_size": 63.8}, "r²SCAN-D4 against ωB97M-V": {"on_each_member's_sign": {"agree": 3, "disagree": 0}, "on_each_pair's_order": {"agree": 2, "disagree": 0, "too_close_to_tell": 1}, "mean_difference": 0.443, "mean_absolute_difference_as_percent_of_the_mean_size": 139.6, "mean_absolute_difference_in_changes_between_members_as_percent_of_their_mean_size": 116.0}, "B2GP-PLYP-D3(BJ) against ωB97M-V": {"on_each_member's_sign": {"agree": 3, "disagree": 0}, "on_each_pair's_order": {"agree": 2, "disagree": 0, "too_close_to_tell": 1}, "mean_difference": 0.167, "mean_absolute_difference_as_percent_of_the_mean_size": 50.5, "mean_absolute_difference_in_changes_between_members_as_percent_of_their_mean_size": 43.6}, "CCSD(T) against ωB97M-V": {"on_each_member's_sign": {"agree": 2, "disagree": 0, "too_close_to_tell": 1}, "on_each_pair's_order": {"agree": 2, "disagree": 0, "too_close_to_tell": 1}, "mean_difference": -0.0133, "mean_absolute_difference_as_percent_of_the_mean_size": 28.8, "mean_absolute_difference_in_changes_between_members_as_percent_of_their_mean_size": 28.7}}}]}